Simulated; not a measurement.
{"formula": "InTaSe2", "space_group": "P-6m2", "property": "surface energy and work function", "of": {"face": "(0 0 0 1)", "terminations": ["Se, with Ta at 1.66 Å beneath it as cut", "In, with Se at 3.01 Å beneath it as cut"]}, "method": {"name": "r²SCAN on a slab", "program": "dft", "known_error": "In our r²SCAN tests, work functions were 0.2 eV too low on average and up to 0.7 (37 faces of 16 crystals), and five elements' mean surface energies within 21% of measurement; compounds' are untested."}, "notes": ["The surface stress is rough: in our test on one face of a metal, it went from 0.8 to 1.9 N/m with the mesh and the thickness.", "The cut breaks 9.8 In–Se (3.01 Å) bonds per nm², for the two new faces together.", "The slab's two sides differ, so its energy and stress are their means, and any pair of numbers is in the order of the terminations.", "The slab is bare and stoichiometric. A learned potential (PET-OMat) chose its cut and starting positions, from which r²SCAN relaxed it, with its middle held. A reconstruction may have been missed, and no other thickness was tried.", "The values leave out spin–orbit coupling."], "caution": "Some of these results are doubtful; see the notes after them.", "values": {"mean_surface_energy_J_per_m2": 0.23, "work_function_eV": [5.5, 3.75], "mean_tensile_surface_stress_averaged_over_directions_N_per_m": 0.0, "outer_atoms_move_out_from_slab_middle_A": [{"Se": 0.03}, {"In": -0.17}]}, "structure": {"cell": {"a": 3.435, "c": 9.345}, "sites": [["In", "1a", 0, 0, 0], ["Ta", "1d", "1/3", "2/3", 0.5], ["Se", "2g", 0, 0, 0.3225]], "relaxed_in": "r²SCAN", "starting_structure": "a calculated one from the Materials Project", "slab": {"atoms": 8, "thickness_A": 18.7, "surface_cell": {"a": 3.43, "b": 3.43, "gamma": 120.0}}}, "ground_state": {"method": "r²SCAN", "program": "dft", "energy_above_hull_meV_per_atom": 0, "magnetic_order": "none"}, "notes_on_the_results": {"notes": ["The atoms of so soft a crystal can stay where the learned potential left them, with forces under the limit, so the outer atoms' moves are unsure."]}, "run_times": {"this_property": ["The learned potential PET-OMat, first guess at the structure, which DFT may not use (4 atoms): 10 s on 4 vCPUs (AMD EPYC).", "The learned potential PET-OMat, screening and relaxations of candidate slabs, 3 runs (at most 112 atoms): from 46 s (1 face) to 2.0 min (12 faces) on 16 vCPUs (Intel Xeon), summing to 4.0 min.", "r²SCAN relaxation in a fixed cell (8 atoms, 121 k-points, cell with vacuum, 4 steps): 20 s on 4 vCPUs (AMD EPYC).", "r²SCAN relaxation in a fixed cell, 4 runs (cell with vacuum): from 91 s (24 atoms, 44 k-points, 6 steps) to 3.9 min (40 atoms, 24 k-points, 10 steps) on 16 vCPUs (AMD EPYC), summing to 11 min.", "r²SCAN single point, 2 runs: 19 s (8 atoms, 256 k-points, cell with vacuum) and 84 s (4 atoms, 2,208 k-points) on 4 vCPUs (AMD EPYC).", "r²SCAN single point, 7 runs: from 29 s (8 atoms, 1,056 k-points) to 2.6 min (48 atoms, 48 k-points, cell with vacuum) on 16 vCPUs (AMD EPYC), summing to 9.5 min.", "r²SCAN single point (4 atoms, 1,792 k-points): 18 s on 4 vCPUs (AMD EPYC).", "Together these used 6.7 vCPU-hours.", "These runs were for 5 cuts of its faces together."]}}